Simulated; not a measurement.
{"formula": "IrGe13Si17P", "space_group": "Pm", "property": "orbital make-up of the electronic states", "method": {"name": "r²SCAN, with Löwdin's projections of the states", "program": "our DFT code", "known_error": "In our tests on 61 crystals, our DFT code and VASP agreed within 0.05 eV on a centre and 1 point on a share nine times in ten, but another choice of orbitals often changes a share by 10 to 60% of itself, and typically moves a centre by 0.1 eV, or by 0.3 for an early metal's d and 0.7 for a metal's p."}, "notes": ["Our DFT code projects the states on free atoms' orbitals, made orthogonal by Löwdin's method, and our own script averages over energy, so counts and shares are approximate.", "A shell's centre is the mean energy of the middle 80% of its filled states, over all its element's atoms, and its marks are the means around their 10% and 90% points. Its count includes its share of the bonds, so a formally empty shell has one too.", "Energies are from the Fermi level, and states are counted down to −12 eV, or −17 for Ge 4s, Ge 4p, Si 3p and P 3p. A shell may have gaps between its marks, so its centre is a mean and needn't be a level. Weight in a distant band can pull a mark far out, and the centre too.", "Densities of states are of both spins, and are converged to about 5%, except beside narrow peaks and in dips. Those at the Fermi level are averaged over about 0.1 eV, so beside a steep edge they take in its tail.", "The rest of the states lies in shells that aren't named, such as most elements' outer s, or in no orbital, as between the atoms. Most metals' empty p shells aren't projected on, so their neighbours' counts and shares take in part of that weight.", "These states are calculated without spin–orbit coupling, which would split Ir 5d."], "values": {"filled_shells": {"Ir 5d": {"electrons_per_atom": 8.1, "centre_eV": -3.08, "lower_mark_eV": -5.3, "upper_mark_eV": -1.1}, "Ge 4s": {"electrons_per_atom": 1.3, "centre_eV": -9.49, "lower_mark_eV": -12.2, "upper_mark_eV": -5.1}, "Ge 4p": {"electrons_per_atom": 2.7, "centre_eV": -3.92, "lower_mark_eV": -9.2, "upper_mark_eV": -1.5}, "Si 3p": {"electrons_per_atom": 2.7, "centre_eV": -4.07, "lower_mark_eV": -9.1, "upper_mark_eV": -1.6}, "P 3p": {"electrons_per_atom": 3.5, "centre_eV": -4.64, "lower_mark_eV": -8.4, "upper_mark_eV": -1.6}}, "states_at_the_fermi_level_per_eV_per_atom": 0.08, "mean_states_per_eV_per_atom_in_ranges_from_the_fermi_level": {"−1.5 to 0 eV": 0.2, "−0.3 to 0 eV": 0.089, "0 to 0.3 eV": 0.08, "0 to 1.5 eV": 0.18}, "shares_at_the_fermi_level_percent": {"Si 3p": 28, "Ir 5d": 23, "Ge 4p": 19, "P 3p": 11, "Ge 4s": 4, "the rest": 15}, "states_at_the_fermi_level_per_eV_per_atom_of_its_element": {"Ir 5d": 0.58, "Ge 4s": 0.007, "Ge 4p": 0.038, "Si 3p": 0.043, "P 3p": 0.29}}, "structure": {"cell": {"a": 5.525, "b": 3.888, "c": 31.156, "beta": 90.78}, "sites": [["Ir", "1a", -0.0078, 0, -0.0018], ["Ge", "1a", 0.0323, 0, 0.7548], ["Ge", "1a", 0.0241, 0, 0.505], ["Ge", "1a", 0.003, 0, 0.2523], ["Ge", "1a", 0.2869, 0, 0.8197], ["Ge", "1a", 0.2458, 0, 0.1868], ["Ge", "1a", 0.2669, 0, 0.4398], ["Ge", "1a", 0.2862, 0, 0.6909], ["Ge", "1b", 0.4718, 0.5, 0.0654], ["Ge", "1b", 0.498, 0.5, 0.317], ["Ge", "1b", 0.5372, 0.5, 0.9432], ["Ge", "1b", 0.5495, 0.5, 0.8181], ["Ge", "1b", 0.7611, 0.5, 0.5049], ["Ge", "1b", 0.7412, 0.5, 0.2519], ["Si", "1a", -0.0175, 0, 0.1245], ["Si", "1a", 0.0036, 0, 0.3778], ["Si", "1a", 0.0245, 0, 0.6287], ["Si", "1a", 0.0419, 0, 0.8831], ["Si", "1a", 0.2154, 0, 0.0606], ["Si", "1a", 0.2468, 0, 0.3164], ["Si", "1a", 0.2759, 0, 0.5682], ["Si", "1b", 0.5196, 0.5, 0.5685], ["Si", "1b", 0.5185, 0.5, 0.4405], ["Si", "1b", 0.497, 0.5, 0.1881], ["Si", "1b", 0.5387, 0.5, 0.6913], ["Si", "1b", 0.7816, 0.5, 0.7538], ["Si", "1b", 0.7397, 0.5, 0.1269], ["Si", "1b", 0.7801, 0.5, 0.6293], ["Si", "1b", 0.7614, 0.5, 0.3791], ["Si", "1b", 0.7988, 0.5, 0.8816], ["Si", "1b", 0.7756, 0.5, 0.01], ["P", "1a", 0.2736, 0, 0.9442]], "relaxed_in": "r²SCAN", "starting_structure": "a calculated one from the Open Quantum Materials Database"}, "ground_state": {"method": "r²SCAN", "program": "our DFT code", "energy_above_hull_meV_per_atom": 78, "magnetic_order": "none"}, "notes_on_the_results": {"notes": ["Within 1.5 eV of the Fermi level the density of states, per eV and atom and averaged over about 0.1 eV, is highest (0.40) at the lower end of that range. Within 1.5 eV of the Fermi level it is lowest (0.073) at +0.10 eV."]}, "run_times": {"this_property": ["Our DFT code, r²SCAN single point with density of states (32 atoms, 189 k-points, 612-point k-mesh for the density of states): 7.8 min on 16 vCPUs (Intel Xeon)."]}}